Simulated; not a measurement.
{"formula": "GaSnI2Cl", "space_group": "Cmcm", "property": "band gap", "method": {"name": "HSE06, without phonons or spin–orbit coupling, but for the values that name the coupling", "program": "dft", "known_error": "In our tests on 31 oxides and halides of Zn, Cd, Ga, In, Ge, Sn or Sb, HSE06's gap was nearly always narrower than the measured one, by 0.55 eV on average."}, "notes": ["HSE06's band edges were sought on its k-mesh, at points where the ground state's bands lie at or near their edges, and where its own levels pointed to a narrower gap. So a place that symmetry doesn't fix is usually taken from those bands, and is only rough.", "The change that spin–orbit coupling makes to the gap is from HSE06 made self-consistent with it.", "If this is a halide perovskite, its gap with the coupling is far too narrow: in our tests by 0.5 eV with germanium, and in static cubic cells by 1.1 to 2.1 with tin and 1.5 with lead.", "Coordinates of k are in the reciprocal axes of the conventional cell."], "structure": {"cell": {"a": 4.466, "b": 14.562, "c": 10.443}, "sites": [["Ga", "4c", 0, 0.2838, 0.25], ["Sn", "4a", 0, 0, 0], ["I", "8f", 0, 0.3539, 0.5608], ["Cl", "4c", 0, 0.9189, 0.25]], "relaxed_in": "r²SCAN+rVV10", "starting_structure": "a calculated one from the Alexandria database"}, "values": {"band_gap_eV": 2.34, "gap_type": "indirect", "valence_top_at": "near k = (0.23, 0, 0)", "conduction_bottom_at": "zone-boundary point k = (0.5, 0.5, 0)", "least_direct_gap_eV": 2.51, "least_direct_gap_at": "zone-boundary point k = (0, 1, 0)", "band_gap_with_spin_orbit_eV": 2.21, "least_direct_gap_with_spin_orbit_eV": 2.24}, "ground_state": {"method": "r²SCAN+rVV10", "program": "dft", "energy_above_hull_meV_per_atom": 95, "band_gap_eV": 1.94, "band_gap_with_spin_orbit_eV": 1.81, "magnetic_order": "none"}, "run_times": {"this_property": ["HSE06 single point with band energies, 2 runs (10 atoms): 12 s (12 k-points, bands at 2 k-points) and 24 s (45 k-points, bands at 7 k-points) on 16 vCPUs (Intel Xeon).", "HSE06+SOC single point with band energies (10 atoms, 12 k-points, bands at 2 k-points): 1.8 min on 16 vCPUs (Intel Xeon).", "Together these used 38 vCPU-minutes."]}}